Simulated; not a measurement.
{"formula": "CuBr", "space_group": "F-43m", "property": "effective masses", "method": {"name": "r²SCAN without spin–orbit coupling or phonons, as the bare bands' conductivity masses, averaged over each edge's carriers at 300 K", "program": "The DFT code and BoltzTraP2 26.3.1"}, "notes": ["The distance to the next band is the least at one k-point, among the states within 0.1 eV of the edge.", "Spin–orbit coupling splits a degenerate valence top, and in our tests on nine cubic crystals made the holes' density-of-states mass 1.8 times lighter.", "The remaining notes are on the crystal's structure and ground state.", "Another structure of this formula, one from Alexandria in space group I4/m, lies 42 meV per atom below the crystal.", "A real form can lie above another if it is made at high pressure or temperature. DFT can also misrank two forms, as r²SCAN puts rutile above anatase, and hcp Co above bcc.", "r²SCAN binds monovalent Cu in halides too weakly against divalent Cu and the metal, by 0.3 to 0.5 eV for each Cu atom in our tests against measurement. So it makes the real CuCl, CuBr and CuI unstable, and halides with less Cu too stable.", "r²SCAN puts Cu's and Ag's filled d levels too high, so such a compound's gap is typically 1 to 2 eV too narrow, and can close."], "caution": "Some of these results are doubtful; see the notes after them.", "structure": {"cell": {"a": 5.655}, "sites": [["Cu", "4a", 0, 0, 0], ["Br", "4c", 0.25, 0.25, 0.25]], "relaxed_in": "r²SCAN", "starting_structure": "a measured one from the Crystallography Open Database"}, "values": {"electron_mass_mₑ": 0.21, "electron_density_of_states_mass_mₑ": 0.2, "effective_density_of_conduction_states_at_300_K_per_cm3": 2.2e+18, "conduction_bottom_at": "Γ", "distance_to_the_next_conduction_band_eV": "over 5", "hole_mass_mₑ": 1.3, "hole_density_of_states_mass_mₑ": 3.4, "effective_density_of_valence_states_at_300_K_per_cm3": 1.6e+20, "valence_top_at": "Γ", "distance_to_the_next_valence_band_eV": 0.0}, "measured": ["Measured: electron mass 0.25 m_e (cubic (Td), single crystal).", "Measured: electron mass 0.28 m_e.", "Measured: electron mass 0.21 m_e (quoted handbook value).", "Measured: hole mass 1.4 m_e (from emission band temperature shift, exciton-electron collision emission).", "Measured: hole mass 1.4 m_e."], "ground_state": {"method": "r²SCAN", "program": "dft", "energy_above_hull_meV_per_atom": 48, "magnetic_order": "none"}, "notes_on_the_results": {"notes": ["Electrons, whose edge lies at Γ: 0.21 mₑ in all directions. Their density-of-states mass, with all bands and valleys, is 0.20 mₑ. At the edge's own wavevector, the next band lies 5.62 eV higher. Among the states within 0.1 eV of the edge, that vertical distance falls to about 5.45 eV.", "Three bands meet at the valence top.", "The gap of these bands, 0.90 eV, is well under HSE06's with spin–orbit coupling, 2.18, so a light band's mass is probably too light."], "on_the_method": {"known_error": "These bands' gap is far from HSE06's, which our tests don't cover, and a light band's mass can then be off by a factor of two or more."}}, "run_times": {"this_property": ["r²SCAN single point with band energies, 6 runs (2 atoms, 8×8×8 k-mesh): from 5 s (bands at 52 k-points) to 7 s (bands at 56 k-points) on 4 vCPUs (AMD EPYC), summing to 36 s.", "BoltzTraP2, band interpolation and Boltzmann transport (2 atoms, 4 bands, 294 irreducible k-points): 47 s on 4 vCPUs (AMD EPYC).", "Together these used 5.5 vCPU-minutes."]}}